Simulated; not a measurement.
{"formula": "La12Co6Cu", "space_group": "Im-3", "property": "Bader charges", "method": {"name": "r²SCAN, with Bader's analysis of the density", "program": "our DFT code", "known_error": "In our tests on over 100 crystals, our DFT code's and VASP's mean charges of an element differed by 0.01 e in the median, and by about 0.3 e at most, in perchlorates, where our DFT code's match a calculation with all the electrons."}, "notes": ["A Bader charge is not an oxidation state: in a salt it's usually smaller, and in an alloy it also counts how the atoms share the space.", "Our own script averages the atoms' charges, and gives any maximum of the density on a bond between two like atoms of a non-metal or metalloid to those atoms.", "Electrons between the atoms, as in an electride, count as an atom's unless the density has a maximum there.", "The remaining notes are on the crystal's structure and ground state.", "r²SCAN puts the magnetic metals Cr, Fe and Co too low in energy beside many of their compounds, so one that has been made can seem unstable, most of all where that element is among its competing phases.", "r²SCAN can give a metal moments that are too large, or that the real one lacks, and can choose the wrong order."], "caution": "The crystal's structure or ground state is in some doubt; see the notes after the results.", "structure": {"cell": {"a": 10.107}, "sites": [["La", "24g", 0, 0.1919, 0.3083], ["Co", "12e", 0.1127, 0, 0.5], ["Cu", "2a", 0, 0, 0]], "relaxed_in": "r²SCAN", "starting_structure": "a calculated one from the Alexandria database"}, "values": {"mean_charges_e": {"La": 0.82, "Co": -1.3, "Cu": -1.44}, "mean_basin_volumes_Å3": {"La": 28.4, "Co": 22.0, "Cu": 37.2}, "electrons_outside_the_atoms_per_formula_unit": 0.58}, "ground_state": {"method": "r²SCAN", "program": "our DFT code", "energy_above_hull_meV_per_atom": 92, "magnetic_order": "ferrimagnetic", "kind_of_order_is_decided_in_this_method": false}, "notes_on_the_results": {"notes": ["The density has maxima away from the nuclei, whose 0.58 electrons per formula unit belong to no atom.", "The remaining notes are on the crystal's structure and ground state.", "The magnetic order is undecided, since the lowest states are too close to rank with confidence.", "A non-collinear magnetic order, of which none was calculated, is likely to be lower."]}, "run_times": {"this_property": ["Our DFT code, r²SCAN single point with Bader charges (19 atoms, 6×6×6 k-mesh, spin-polarised): 3.4 min on 16 vCPUs (AMD EPYC)."]}}